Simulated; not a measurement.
{"formula": "Cs2Au2Se3", "space_group": "C2/c", "property": "spin–orbit splittings at the band edges", "method": {"name": "r²SCAN with spin–orbit coupling", "program": "dft", "known_error": "In our tests on 11 semiconductors with no atom heavier than tellurium, r²SCAN's split-off energies were typically 5% under the measured ones (in Carrier and Wei, arXiv:cond-mat/0403409), while its gaps are usually too narrow, and its spin splittings have had only one test against measurement (Sakano et al., arXiv:1205.3005)."}, "notes": ["The bands, and so the gap, were made self-consistent with spin–orbit coupling, with no atom moved.", "The crystal has an inversion, which with time reversal keeps every level twofold, so no band's spins are split.", "Coordinates of k are in the reciprocal axes of the conventional cell.", "The remaining notes are on the crystal's structure and ground state.", "The gap in r²SCAN+rVV10 is typically 20 to 30% too narrow, by our tests."], "structure": {"cell": {"a": 9.66, "b": 13.333, "c": 7.178, "beta": 89.56}, "sites": [["Cs", "8f", 0.2282, 0.3929, 0.1353], ["Au", "8f", 0.0664, 0.2021, 0.4566], ["Se", "4e", 0, 0.0675, 0.25], ["Se", "8f", 0.1107, 0.3413, 0.6654]], "relaxed_in": "r²SCAN+rVV10", "starting_structure": "a measured one from the Crystallography Open Database"}, "values": {"r²SCAN_gap_without_the_coupling_eV": 1.62, "r²SCAN_gap_with_the_coupling_eV": 1.59, "valence_top_at": "near k = (0.5, 0, −0.42)", "conduction_bottom_at": "near k = (0.54, 0, −0.48)", "valence_spin_splitting_meV": 0, "valence_spin_splitting_coefficient_α_eV_Å": 0, "conduction_spin_splitting_meV": 0, "conduction_spin_splitting_coefficient_α_eV_Å": 0}, "ground_state": {"method": "r²SCAN+rVV10", "program": "dft", "energy_above_hull_meV_per_atom": 10, "magnetic_order": "none"}, "notes_on_the_results": {"notes": ["Without the coupling, neither edge is a threefold level that lies clear of the other bands, so no split-off energy is given."]}, "run_times": {"this_property": ["r²SCAN single point (14 atoms, 24 k-points): 15 s on 4 vCPUs (AMD EPYC).", "r²SCAN single point (14 atoms, 90 k-points): 12 s on 16 vCPUs (AMD EPYC).", "r²SCAN single point with band energies, 3 runs (14 atoms, 24 k-points): from 12 s (bands at 61 k-points) to 19 s (bands at 76 k-points) on 16 vCPUs (AMD EPYC), summing to 44 s.", "r²SCAN+SOC single point with band energies (14 atoms, 24 k-points, with a search for the band edges over many further k-points): 28 s on 16 vCPUs (AMD EPYC).", "Together these used 23 vCPU-minutes."]}}